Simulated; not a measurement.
{"formula": "Na3CuCl6", "space_group": "R-3m", "property": "effective masses", "method": {"name": "r²SCAN+rVV10 without spin–orbit coupling or phonons, as the bare bands' conductivity masses, averaged over each edge's carriers at 300 K", "program": "The DFT code and BoltzTraP2 26.3.1", "known_error": "We have no test on magnets, whose masses depend strongly on the functional."}, "notes": ["A carrier's mass is the harmonic mean over directions.", "The distance to the next band is the least at one k-point, among the states within 0.1 eV of the edge.", "The masses are averaged over magnetic domains.", "The moments are held in their order, which a real crystal may have lost at 300 K. Another order, even of nearly the same energy, can halve or double a heavy mass.", "The remaining notes are on the crystal's structure and ground state.", "Without a U, the gap in r²SCAN+rVV10 of a compound with moments on an open d shell can be several times too narrow.", "r²SCAN+rVV10 can choose the wrong magnetic order, or give one to a crystal that really has none."], "caution": "Some of these results are doubtful; see the notes after them.", "values": {"electron_mass_mₑ": 0.9, "electron_masses_by_direction_mₑ": {"in the ab plane": 0.94, "along c": 0.84}, "electron_density_of_states_mass_mₑ": 2.9, "effective_density_of_conduction_states_at_300_K_per_cm3": 1.3e+20, "distance_to_the_next_conduction_band_of_its_spin_eV": 0.18, "hole_mass_mₑ": 1.1, "hole_masses_by_direction_mₑ": {"in the ab plane": 1.2, "along c": 1.0}, "hole_density_of_states_mass_mₑ": 2.4, "effective_density_of_valence_states_at_300_K_per_cm3": 9.3e+19, "distance_to_the_next_valence_band_of_its_spin_eV": 0.07}, "structure": {"cell": {"a": 10.972, "c": 7.12}, "sites": [["Na", "9d", 0.5, 0, 0.5], ["Cu", "3a", 0, 0, 0], ["Cl", "18h", 0.1026, 0.8974, 0.1876]], "relaxed_in": "r²SCAN+rVV10", "starting_structure": "a calculated one from the Alexandria database"}, "ground_state": {"method": "r²SCAN+rVV10", "program": "dft", "energy_above_hull_meV_per_atom": 82, "magnetic_order": "antiferromagnetic"}, "notes_on_the_results": {"notes": ["The gap of these bands, 0.49 eV, is well under HSE06's, 1.49, but HSE06 can overstate the gaps of such compounds, so either may be the nearer.", "The real crystal may be a metal, without these band edges.", "The magnetic cell is twice as large as the crystal's primitive cell. That folds the bands, so the next band can be the same one, brought from another wavevector.", "The remaining notes are on the crystal's structure and ground state.", "A non-collinear magnetic order, of which none was calculated, is likely to be lower.", "In its magnetic order, a distortion strains the crystal by up to 0.7% and shifts atoms by up to 0.03 Å, which is averaged out in the structure that is given."]}, "run_times": {"this_property": ["r²SCAN+rVV10 single point with band energies, 7 runs (20 atoms, 96 k-points, spin-polarised): from 7 s (bands at 1 k-point) to 39 s (bands at 320 k-points) on 16 vCPUs (AMD EPYC), summing to 3.1 min.", "BoltzTraP2, band interpolation and Boltzmann transport (20 atoms, 8 bands, 765 irreducible k-points): 14 s on 4 vCPUs (Intel Xeon).", "Together these used 51 vCPU-minutes."]}}